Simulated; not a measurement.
{"formula": "KSi2P3", "space_group": "C2/c", "property": "the gap and the moments in a hybrid functional", "method": {"name": "a hybrid functional, starting from the crystal as relaxed in r²SCAN", "program": "dft", "settings": {"hybrid": "PBE0"}, "run_in": "PBE0", "as_run": ["The DFT code calculated the crystal as relaxed in r²SCAN, with no atom moved, in PBE0, which has 25% exact exchange at every range, with the rest of exchange and correlation from PBE."], "in_general": "Bands and any moments are made self-consistent in the hybrid from the ground state's magnetic order, with atoms held and without spin–orbit coupling. The less a crystal screens, the more exact exchange it needs. In our tests against 125 nonmagnetic solids' measured gaps, HSE06 was mostly nearer where PBE0 gave under 5 eV, which averaged 0.5 too wide. PBE0 was nearer above. Beyond 6.5 eV both fell short. The DFT code gives the levels and the moments, and our own scripts find the band edges among them."}, "notes": ["The DFT code calculated the crystal as relaxed in r²SCAN, with no atom moved, in PBE0, which has 25% exact exchange at every range, with the rest of exchange and correlation from PBE."], "values": {"band_gap_by_PBE0_in_eV": 2.37}, "structure": {"cell": {"a": 10.17, "b": 10.169, "c": 21.15, "beta": 96.91}, "sites": [["K", "8f", 0.0791, 0.1877, 0.0678], ["K", "8f", 0.1703, 0.4371, 0.432], ["Si", "4e", 0, 0.0605, 0.25], ["Si", "4e", 0, 0.5643, 0.25], ["Si", "8f", 0.0311, 0.1876, 0.874], ["Si", "8f", 0.2191, 0.4376, 0.6265], ["Si", "8f", 0.2481, 0.1876, 0.75], ["P", "8f", 0.0786, 0.3129, 0.5637], ["P", "8f", 0.1019, 0.4306, 0.185], ["P", "8f", 0.1155, 0.0554, 0.6838], ["P", "8f", 0.1345, 0.1942, 0.3151], ["P", "8f", 0.1487, 0.3197, 0.8162], ["P", "8f", 0.1719, 0.0624, 0.9364]], "relaxed_in": "r²SCAN", "starting_structure": "a measured one from the Crystallography Open Database"}, "notes_on_the_results": {"notes": ["Band gap (PBE0): 2.37 eV, indirect, from a point near k = (0.27, 0.27, 0) to Γ. At their nearest, the two edges' k-points lie 0.23 Å⁻¹ apart. The least direct gap is 2.46 eV, at Γ. r²SCAN's own gap is 1.23 eV, and its least direct gap is 1.33 eV. Here k is in the reciprocal axes of the conventional cell."]}, "run_times": {"this_calculation": ["PBE0 single point with band energies (48 atoms, 9 k-points, bands at 6 k-points): 71 s on 32 vCPUs (AMD EPYC)."]}}